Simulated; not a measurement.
{"fragment": "Ir(C2H4)Cp", "formula": "IrC7H9", "abbreviations": {"Cp": "cyclopentadienyl, C5H5"}, "face": "IrSi(011)", "about": "Part of a network of reactions for the thermal atomic layer deposition of IrSi on itself. The slab was cut from the crystal at rev-vdW-DF2's lattice (a = 5.556, b = 3.295, c = 6.265 Å), and is 7.4 Å thick, with its lowest 50% of atoms held and Si outermost. In rev-vdW-DF2 it had the lowest surface energy, by only 1 to 3%, of 38 endings of 9 low-index faces that aren't polar, each in its smallest cell, at chemical potentials midway between those of the film's equilibria with its two neighbouring solids. In rev-vdW-DF2's tests of this slab with Cl, CO and an adatom, a finer k-mesh than the energies' moved an energy of adsorption by up to 0.03 eV (1.6%), and more held layers by 0.07 eV (4.1%), where the percentages are of those energies' mean size.", "method": "Plane-wave PAW DFT. rev-vdW-DF2 made the structures and vibrations, from starts that learned potentials proposed, and r²SCAN+rVV10, optB88-vdW and RPBE are single points on those structures. optB88-vdW is close kin to rev-vdW-DF2, so their agreement shows little, and RPBE has no dispersion, so it binds large fragments too weakly. A star marks what is adsorbed. Each fragment is alone in its cell on a clean face, where a film that grows is crowded and rough. Energies are electronic, with no zero-point energy unless they say so. The slab is Ir48Si48, with its lowest 48 atoms held, in a cell of 1.57 nm² by 25 Å, with a dipole correction. Its k-mesh is 2×2 shifted for structures and 2×2 shifted for energies, which are extrapolated from a Gaussian smearing of 0.2 eV. Each energy had a search for lower electronic states. rev-vdW-DF2's also tested for a magnet, and the other methods have spin only where it found one. Free molecules and solids were relaxed in rev-vdW-DF2 too, in cells and meshes of their own, and each method has one cutoff for them and the slab. Atoms count as bonded within 1.22 times the sum of their covalent radii plus 0.1 Å, and hollows of different stacking aren't told apart. Wavenumbers are with the slab held still, so by the reduced mass the stretch of a bond to one of its atoms is too low, by up to about half where that atom is much the lighter.", "search": "The learned potential PET-MAD relaxed 112 starts, which were made by docking it at random sites. It then tried 96 changes to the lowest. Another learned potential relaxed 144 more starts. DFT relaxed 5 of the proposed structures.", "known_errors": ["Against 9 binding energies of H, O and small molecules on Ru, Rh and Ir, derived from measurements, the mean absolute error was 0.33 eV (29% of the mean size) in rev-vdW-DF2, 0.49 (43%) in r²SCAN+rVV10, 0.33 (29%) in optB88-vdW and 0.29 (25%) in RPBE. In rev-vdW-DF2, all of them were too strong. RPBE's error is mostly that of NH₃ and two alkanes, which it binds too weakly or not at all. In rev-vdW-DF2, 7 differences between them of over 0.2 eV (0.61 on average) were 25% off, and 100% had the right sign. So rev-vdW-DF2 missed our pass mark (0.2 eV and 25%, with differences under 50% off and 85% right in sign). Trends between faces are barely tested. No measured case had a halogen, a precursor or a large ligand, or was on Mo or a compound.", "In all 26 whole reactions that were checked against tabulated enthalpies (of metal halides, carbonyls and RuO₄), all four methods put the way from the gaseous precursor to the film too far uphill, by a mean 1.6 to 1.9 eV a molecule (47% to 57% of the mean size). Their spread doesn't show this error, and how it's shared among the steps is unknown.", "A random 75 early fragments were searched again, about three times as hard and from another seed. In rev-vdW-DF2 that found a state over 0.1 eV lower (3% of a mean formation energy) in 6 of them, by at most 0.8 eV. The larger ones among them had had about 50 to 65 starts on PET-MAD, where later ones have 112."], "first_starts_that_became_something_else_on_PET-MAD": {"Ir(Cp)* + C2H4*": 1}, "formation_energy_eV": {"reaction": "Ir(solid) + 7 CH4(g) → Ir(C2H4)(Cp)* + 9.5 H2(g)", "rev-vdW-DF2": 6.84, "r²SCAN+rVV10": 7.41, "optB88-vdW": 6.84, "RPBE": 8.79, "range": "1.95 eV, 26% of their mean size (0.57 eV without RPBE)", "signs": "agree"}, "in_rev-vdW-DF2": {"bonded": "Ir to 2 Ir and 2 Si", "bonds_to_the_slab_Å": {"Ir1–Si(s)": [2.47, 2.54], "Ir1–Ir(s)": [3.02, 3.03]}, "own_bonds_Å": {"Ir1–C2": 2.14, "Ir1–C5": 2.15, "C2–C5": 1.43, "Ir1–C8": 2.2, "Ir1–C10": 2.27, "C8–C10": 1.44, "Ir1–C12": 2.38, "C10–C12": 1.43, "Ir1–C14": 2.4, "C12–C14": 1.43, "Ir1–C16": 2.3, "C8–C16": 1.44, "C14–C16": 1.42}, "bader_charge_e": 0.01, "bader_charges_e": {"Ir1": 0.03, "C2": -0.1, "C5": -0.1, "C8": -0.09, "C10": -0.08, "C12": -0.09, "C14": -0.07, "C16": -0.08}, "work_function_eV": {"clean": 4.95, "with_it": 3.88}, "d_band_centre_of_the_bonded_atoms_when_clean_eV": -2.11, "largest_move_of_a_slab_atom_Å": 0.17, "wavenumbers_cm-1": "46 59 61 69 99 128 141 202 206 243 271 304 434 514 550 555 784 790 803 806 807 810 851 895 898 917 982 987 994 1001 1040 1042 1097 1170 1174 1241 1325 1329 1393 1404 1407 1457 2974 3006 3061 3089 3107 3114 3128 3152 3156", "poses_and_their_eV_above_it_on_the_structures_mesh": [["Ir to 4 Ir and 2 Si; C to 1 Si", 0.0], ["Ir to 2 Ir and 2 Si", 0.0], ["Ir to 4 Ir and 2 Si; C to 1 Si (×2)", 0.07], ["Ir to 2 Ir and 2 Si; C to 1 Ir", 0.09], ["Ir to 2 Ir and 1 Si; C to 1 Si", 0.26]], "structure_Å": "Ir1 0.00 0.00 1.84; C2 1.54 -1.38 2.39; H3 1.28 -1.87 3.34; H4 1.83 -2.08 1.60; C5 2.07 -0.06 2.39; H6 2.76 0.24 1.60; H7 2.22 0.47 3.33; C8 -0.61 0.20 3.95; H9 0.07 -0.14 4.73; C10 -1.63 -0.60 3.31; H11 -1.86 -1.64 3.52; C12 -2.31 0.25 2.38; H13 -3.13 -0.06 1.73; C14 -1.73 1.55 2.45; H15 -2.04 2.40 1.84; C16 -0.68 1.53 3.42; H17 -0.06 2.38 3.70; Ir(s) 1.15 -0.37 -0.92; Ir(s) -1.47 0.60 -0.74; Si(s) 0.56 1.74 0.07; Si(s) -0.70 -1.59 0.09"}, "run_times": ["a search for a fragment's poses with the learned potential PET-MAD (113 atoms): 750 s on 16 vCPUs (AMD EPYC).", "relaxations with a learned potential, and not DFT (113 atoms): 24 s on one shared H100.", "rev-vdW-DF2 relaxation of a slab, 6 runs (96 to 113 atoms): 55 to 672 s each on 16 vCPUs (AMD EPYC, Intel Xeon).", "rev-vdW-DF2 single point on a slab, with a search for lower electronic states, 4 runs (96 to 113 atoms): 29 to 316 s each on 16 vCPUs (AMD EPYC).", "r²SCAN+rVV10 single point on a slab, with a search for lower electronic states, 2 runs (96 to 113 atoms): 116 to 438 s each on 16 vCPUs (AMD EPYC, Intel Xeon).", "optB88-vdW single point on a slab, with a search for lower electronic states, 2 runs (96 to 113 atoms): 31 to 41 s each on 16 vCPUs (AMD EPYC).", "RPBE single point on a slab, with a search for lower electronic states, 2 runs (96 to 113 atoms): 21 to 160 s each on 16 vCPUs (AMD EPYC, Intel Xeon).", "rev-vdW-DF2 force constants of an adsorbate by finite differences in the DFT code, 3 runs (113 atoms): 645 to 2,570 s each on 16 vCPUs (AMD EPYC, Intel Xeon)."]}